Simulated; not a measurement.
{"formula": "CrRuIr6", "space_group": "P4/mmm", "property": "magnetic ground state among collinear orders", "method": {"name": "r²SCAN", "program": "dft", "known_error": "On metals of V to Ni other than oxides and halides in our tests, it told rightly whether a magnet has a net moment or is an antiferromagnet in 82 of 96, made strong magnets' net moments 14% too large on average, and gave moments to 13 of 22 that have no magnetic order. Its competing phases and elements may have used any of our builds. Put on one zero, their energies agreed within 0.13 meV per atom in nine of ten, but about one magnetic run in fifty ended in another state."}, "notes": ["The moments are spins alone, and a site's is that within a sphere whose radius is about 0.4 of its atom's shortest bond.", "The values with spin–orbit coupling rest on a further run, with no atom moved and the spins started along c. All the others leave it out.", "r²SCAN puts the magnetic metals Cr, Fe and Co too low in energy beside many of their compounds, so one that has been made can seem unstable, most of all where that element is among its competing phases.", "Plain r²SCAN's moments in the antiferromagnetic metals that we tested were about right where the measured ones are large, but 1 to 2 μB too high where those are about 2 μB or less. Plain r²SCAN also gives moments, small or large, to many metals that have no magnetic order."], "caution": "Some of these results are doubtful; see the notes after them.", "values": {"magnetic_order": "antiferromagnetic", "kind_of_order_is_decided_in_this_method": true, "net_moment_μB_per_formula_unit": 0.0, "site_moments_μB": {"Cr": [2.48, -2.48], "Ru": [0.12, -0.12]}, "with_spin_orbit": {"sizes_of_spin_moments_μB": {"Cr": 2.58, "Ru": 0.26}}, "without_it_on_the_same_k_points": {"sizes_of_spin_moments_μB": {"Cr": 2.59, "Ru": 0.34}}, "list_of_orders": [{"order": "the ground state's order (spins opposed in all of the Cr–Cr pairs at 3.82 Å and none at 5.40 Å)", "energy_meV_per_magnetic_atom": -30}, {"order": "spins opposed in none of the Cr–Cr pairs at 3.82 Å and half at 5.40 Å", "energy_meV_per_magnetic_atom": -16.8}, {"order": "parallel spins", "energy_meV_per_magnetic_atom": 0}, {"order": "spins opposed in all of the Cr–Cr pairs at 3.82 Å and half at 5.40 Å", "energy_meV_per_magnetic_atom": 5.6}]}, "structure": {"cell": {"a": 5.398, "c": 3.827}, "sites": [["Cr", "1a", 0, 0, 0], ["Ru", "1c", 0.5, 0.5, 0], ["Ir", "2f", 0, 0.5, 0], ["Ir", "4k", 0.2499, 0.2499, 0.5]], "relaxed_in": "r²SCAN", "starting_structure": "a calculated one from the Alexandria database"}, "ground_state": {"method": "r²SCAN", "program": "dft", "energy_above_hull_meV_per_atom": 19}, "notes_on_the_results": {"notes": ["By their coarse meshes of k-points, the list's energies can be several meV off.", "Spins are opposed in all of the Cr–Cr pairs at 3.83 Å and in none at 5.40 Å. The spins form alternating (001) layers, 3.8 Å apart.", "This is the lowest state found from seven collinear starts. The list's distances and energies, per Cr, are from rougher runs with fewer k-points, on the structure relaxed from parallel spins. With the two compared states relaxed and with the full k-points, this state lies 38 meV per Cr below parallel spins. The list leaves out further states, from +67 up."]}}